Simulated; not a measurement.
{"formula": "CeAl2", "space_group": "Fd-3m", "property": "the elastic constants, and the bulk, shear and Young's moduli", "method": {"name": "small strains, starting from the crystal as relaxed in BLYP", "program": "our DFT code", "run_in": "BLYP", "as_run": ["Our DFT code strained the relaxed crystal, in BLYP."], "in_general": "The cell is strained slightly along each independent direction, its atoms are relaxed, and the elastic constants are read from the stresses, in the ground state's own method and magnetic order. The moduli are Hill's means for a dense polycrystal at 0 K. They say how a perfect crystal gives at first, and nothing of when it yields or breaks. Our DFT code, VASP or ABINIT gives the forces and stresses, and our own scripts fit the constants to them. Outside our DFT code they also relax the atoms, and they correct VASP's stress for its cutoff."}, "notes": ["Our DFT code strained the relaxed crystal, in BLYP."], "values": {"bulk_modulus_in_GPa": 57, "shear_modulus_in_GPa": 37, "Young's_modulus_in_GPa": 91}, "structure": {"origin_choice": 2, "cell": {"a": 8.104}, "sites": [["Ce", "8a", 0.125, 0.125, 0.125], ["Al", "16d", 0.5, 0.5, 0.5]], "relaxed_in": "BLYP", "starting_structure": "a measured one from the Crystallography Open Database"}, "notes_on_the_results": {"notes": ["Elastic constants in GPa (atoms relaxed under strains of about 2%): C₁₁ = 111, C₁₂ = 30.1, C₄₄ = 34.7.", "A polycrystal, by Hill's mean: bulk modulus 57.1 GPa, shear modulus 36.9 GPa, Young's modulus 91.1 GPa, Poisson's ratio 0.23."]}, "run_times": {"this_calculation": ["Our DFT code, BLYP relaxation in a fixed cell for the elastic constants, 3 runs (6 atoms, 12×12×12 k-mesh, spin-polarised): from 42 s (1 step) to 2.5 min (3 steps) on 16 vCPUs (Intel Xeon), summing to 5.6 min."]}}